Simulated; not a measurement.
{"material": "amorphous SiO₂/largely crystalline HfO₂ with an oxide layer of 75% Tm and 25% In", "family": "dipole layers between amorphous silica and largely crystalline hafnia", "design": {"dopant": "Tm", "codopant": "In", "share": 25}, "added_cations_1e14_per_cm2": {"In": 1.81, "Tm": 5.44}, "method": "Learned potentials made this structure. NEP89 quenched the two films, and PET-MAD relaxed them, and then, with every mass set to 25 u, melted the middle of the stack at 5000 K, held it at 3200 K for 4.5 ps, cooled it to 1400 K in 9 ps and then to 100 K, and relaxed it. r²SCAN in our DFT code at 500 eV (PAW, Γ point, dipole correction) then relaxed it for up to 12 steps, towards 0.12 eV/Å. Atoms tagged 0 stayed where the potentials put them, and those tagged 2 moved as one body. The undoped stacks' and crystalline oxides' values were calculated beforehand in our DFT code, with the same PAW files. A threshold shift is the vacuum step of a blank, which is the same stack with a layer of HfO₂, less this stack's. The learned potential is poor for open 4f shells, so it melted Lu in place of Tm, and only the DFT relaxation tells the two apart. There Tm is trivalent, with its 4f electrons held in the core, so their levels are left out of the gap.", "check_against_measurements": "This method missed its check: for six elements, differences between mean shifts were 0.32 V off, where 0.25 was allowed and predicting no change gives 0.44. That supports a large change's direction, and not its size. The other quantities are unchecked. No measured shift was compared for In. No measured shift was compared for Tm.", "limits": "There is no silicon channel, gate metal or fixed charge, and the layer was put at the interface by hand. The potentials have no explicit long-range electrostatics. PET-MAD's energies favour large dipoles more than r²SCAN's do, so it probably exaggerates differences between layers. The slab's free faces can set its gap. The melt's height is fixed by an assumed volume for each oxide, which the added thickness mostly repeats.", "note": "This is one small glass. Its step scatters from glass to glass by 0.6 to 1.2 V, depending on the layer, so only the mean of many is a prediction. A state's shares are as our DFT code divides it among the atoms, and another division would give other shares.", "caution": "Some of these results are doubtful; see the notes after them.", "zero_of_the_shifts": "The blank only adds HfO₂ to HfO₂, which should shift nothing, yet its vacuum step lies 0.26 ± 0.05 V from that of the stack with no layer, for an unknown cause. So the zero of these shifts is unsure by about that much, and those from the blank were mostly more negative than the measured ones. This layer's mean shift is negative from the blank and positive from the stack with no layer, so the calculation doesn't show which way it moves a threshold.", "threshold_shift_of_all_cells_V": {"mean": -0.171, "standard_error": 0.075, "cells": 128, "mean_from_the_stack_with_no_layer": 0.094}, "r2SCAN": {"vacuum_step_hafnia_less_silica_eV": 0.659, "slab_gap_eV": 3.204, "highest_filled_state_shares": {"O": 0.96, "Si": 0.0, "Hf": 0.04, "Tm": 0.0, "In": 0.0}, "lowest_empty_state_shares": {"O": 0.58, "Si": 0.05, "Hf": 0.08, "Tm": 0.09, "In": 0.19}, "threshold_shift_V": -2.586, "largest_force_left_eV_per_angstrom": 0.104, "dopants": {"In": {"effective_coordination_number": 4.8, "oxygen_bond_angstrom": 2.122, "share_of_its_oxygens_on_Si": 0.22, "share_of_its_oxygens_on_Hf": 0.78}, "Tm": {"effective_coordination_number": 4.78, "oxygen_bond_angstrom": 2.178, "share_of_its_oxygens_on_Si": 0.42, "share_of_its_oxygens_on_Hf": 0.65}}, "Si_O_Si_bridges": 41, "oxygens_on_one_Si": 14, "O_O_bonds": 0}, "structure_from_the_learned_potentials": {"cell_angstrom": [10.5, 10.5, 29.0], "elements": "O O O O Si O O Si Si Si O O Si O O O O Si Si O O O O O Si Si O Si O O O O O Si Si Si O Si Si Si Si O O O O O O Si O O O O O O O O O O Si Si Si O O Si O O Si O O O Si O O O O O Hf O O Hf O O O O Hf O O O O O O O Hf O Hf O Hf O O Hf O O Hf Hf Hf Hf O Hf Hf O O Hf O O Hf O O O O O O Hf Hf O Hf O O O O O Hf Hf Hf O O Hf O Hf O O Hf O O O Tm Tm O Tm In O O In O O O O Tm O O O O Tm Tm O", "tags": "10110100000110001001000101100101011111111000110110010101111011101001000121111222212212211111221112221112111221121212212121112112121222221221122211111111111111111111", "positions_angstrom": [[4.855, 7.651, 10.88], [8.428, 9.501, 7.335], [1.03, 2.556, 9.69], [0.768, 6.551, 12.745], [6.46, 1.243, 5.858], [9.696, 6.576, 9.829], [7.334, 5.438, 5.575], [0.918, 10.482, 6.373], [5.293, 10.36, 8.103], [8.407, 6.592, 6.034], [3.147, 2.494, 5.942], [7.58, 4.373, 15.816], [8.345, 7.21, 10.449], [2.041, 4.934, 5.912], [6.105, 4.55, 7.825], [6.341, 0.931, 7.451], [5.28, 0.117, 9.705], [0.314, 2.493, 8.185], [7.405, 8.448, 8.03], [2.116, 10.34, 9.94], [0.814, 1.424, 7.095], [8.409, 8.034, 5.203], [5.873, 8.886, 7.642], [4.789, 5.105, 10.16], [0.693, 5.272, 6.779], [2.126, 10.364, 11.561], [1.693, 1.368, 12.008], [3.574, 0.929, 5.987], [9.287, 2.164, 8.578], [5.284, 2.651, 9.358], [3.861, 0.274, 7.462], [3.654, 9.935, 12.009], [2.281, 0.068, 5.475], [0.998, 9.391, 9.208], [1.488, 7.935, 13.253], [1.46, 5.178, 12.13], [1.268, 8.253, 14.78], [0.814, 6.508, 9.547], [0.574, 2.344, 11.257], [6.818, 3.031, 15.392], [4.3, 8.447, 12.169], [7.872, 6.982, 7.526], [10.147, 10.115, 5.424], [5.003, 0.852, 5.188], [4.668, 2.115, 11.751], [1.573, 5.474, 10.535], [0.218, 3.897, 7.444], [5.537, 1.558, 10.5], [9.621, 1.646, 11.487], [9.927, 5.966, 6.008], [1.153, 6.205, 8.007], [7.718, 8.529, 9.616], [7.592, 0.254, 5.198], [3.135, 7.596, 12.974], [3.555, 4.084, 7.952], [7.052, 1.35, 11.031], [1.2, 9.245, 12.311], [5.69, 6.028, 12.699], [5.025, 1.979, 13.337], [6.264, 4.364, 6.193], [5.608, 6.165, 11.087], [10.089, 9.798, 9.795], [2.728, 4.855, 13.077], [4.898, 4.13, 8.866], [7.954, 1.89, 15.049], [6.743, 2.852, 5.744], [3.355, 4.049, 6.326], [0.64, 3.729, 12.17], [0.94, 9.397, 7.577], [4.732, 4.597, 5.638], [8.635, 9.6, 5.726], [1.472, 7.949, 9.767], [4.542, 9.514, 21.996], [3.429, 2.678, 18.021], [8.546, 2.236, 17.969], [8.678, 4.25, 20.16], [7.436, 8.113, 13.505], [7.311, 0.768, 23.756], [2.013, 9.512, 21.79], [0.771, 2.514, 23.378], [7.31, 7.77, 23.768], [4.286, 8.091, 15.516], [7.31, 4.263, 23.762], [4.867, 4.268, 23.804], [2.15, 2.685, 19.584], [4.867, 7.762, 23.807], [4.546, 2.516, 21.991], [6.531, 7.536, 18.08], [5.972, 10.322, 16.211], [8.264, 9.836, 13.914], [3.269, 4.268, 20.226], [10.139, 0.009, 16.493], [6.016, 2.515, 23.385], [9.789, 9.514, 21.999], [4.581, 4.22, 17.418], [7.847, 7.344, 15.207], [7.371, 2.632, 19.572], [4.869, 0.767, 23.807], [7.262, 6.023, 21.807], [6.014, 9.514, 23.388], [0.733, 9.792, 19.003], [3.307, 7.661, 20.228], [4.572, 10.073, 14.927], [0.766, 6.015, 23.381], [7.411, 6.204, 16.735], [2.529, 9.396, 19.616], [3.147, 0.804, 19.979], [3.428, 7.764, 22.276], [6.01, 6.015, 23.388], [1.015, 4.434, 18.973], [8.539, 7.69, 11.964], [8.675, 7.766, 22.289], [0.574, 3.388, 15.659], [7.26, 9.516, 21.803], [4.516, 7.651, 17.494], [4.545, 6.016, 21.988], [10.123, 4.268, 23.809], [8.113, 9.786, 17.991], [2.064, 7.768, 23.754], [6.244, 0.906, 19.337], [9.791, 6.018, 21.995], [2.235, 5.957, 19.645], [9.752, 0.514, 18.583], [3.562, 4.379, 15.578], [3.431, 4.266, 22.273], [2.573, 8.391, 17.789], [3.629, 5.926, 18.119], [2.017, 2.517, 21.79], [8.342, 7.836, 20.134], [2.064, 4.261, 23.747], [6.9, 9.34, 19.461], [3.433, 0.765, 22.273], [8.679, 4.267, 22.288], [10.124, 0.766, 23.807], [9.793, 2.518, 21.995], [0.769, 9.512, 23.38], [8.635, 0.768, 20.214], [8.681, 0.766, 22.285], [2.064, 0.762, 23.744], [4.846, 9.33, 18.745], [9.331, 6.167, 19.672], [2.015, 6.021, 21.794], [10.122, 7.763, 23.812], [7.266, 2.52, 21.801], [4.256, 6.009, 14.401], [4.73, 0.919, 17.852], [3.22, 0.09, 16.288], [8.596, 0.65, 9.645], [8.103, 10.469, 16.01], [6.098, 3.906, 18.716], [3.704, 1.619, 14.183], [1.403, 9.468, 16.462], [9.074, 5.708, 17.751], [5.934, 0.662, 13.547], [5.441, 5.917, 16.328], [6.015, 3.19, 13.886], [2.202, 3.223, 14.532], [5.664, 2.586, 16.436], [7.103, 6.166, 10.431], [0.561, 7.005, 19.611], [5.492, 8.682, 13.256], [8.023, 1.236, 13.005], [10.131, 3.648, 17.43], [0.624, 1.974, 18.538]]}, "structure_after_r2SCAN": {"cell_angstrom": [10.5, 10.5, 29.0], "elements": "O O O O Si O O Si Si Si O O Si O O O O Si Si O O O O O Si Si O Si O O O O O Si Si Si O Si Si Si Si O O O O O O Si O O O O O O O O O O Si Si Si O O Si O O Si O O O Si O O O O O Hf O O Hf O O O O Hf O O O O O O O Hf O Hf O Hf O O Hf O O Hf Hf Hf Hf O Hf Hf O O Hf O O Hf O O O O O O Hf Hf O Hf O O O O O Hf Hf Hf O O Hf O Hf O O Hf O O O Tm Tm O Tm In O O In O O O O Tm O O O O Tm Tm O", "tags": "10110100000110001001000101100101011111111000110110010101111011101001000121111222212212211111221112221112111221121212212121112112121222221221122211111111111111111111", "positions_angstrom": [[4.901, 7.612, 10.819], [8.428, 9.501, 7.335], [1.059, 2.531, 9.666], [0.778, 6.495, 12.675], [6.46, 1.243, 5.858], [9.709, 6.544, 9.785], [7.334, 5.438, 5.575], [0.918, 10.482, 6.373], [5.293, 10.36, 8.103], [8.407, 6.592, 6.034], [3.147, 2.494, 5.942], [7.685, 4.231, 15.724], [8.36, 7.167, 10.415], [2.041, 4.934, 5.912], [6.105, 4.55, 7.825], [6.341, 0.931, 7.451], [5.292, 0.103, 9.698], [0.314, 2.493, 8.185], [7.405, 8.448, 8.03], [2.102, 10.334, 9.931], [0.814, 1.424, 7.095], [8.409, 8.034, 5.203], [5.873, 8.886, 7.642], [4.788, 5.079, 10.159], [0.693, 5.272, 6.779], [2.144, 10.324, 11.555], [1.706, 1.336, 12.001], [3.574, 0.929, 5.987], [9.287, 2.164, 8.578], [5.252, 2.635, 9.326], [3.861, 0.274, 7.462], [3.676, 9.873, 11.951], [2.281, 0.068, 5.475], [0.993, 9.375, 9.212], [1.524, 7.858, 13.204], [1.472, 5.123, 12.081], [1.329, 8.103, 14.74], [0.828, 6.493, 9.547], [0.589, 2.3, 11.226], [6.896, 2.907, 15.304], [4.324, 8.387, 12.111], [7.872, 6.982, 7.526], [10.147, 10.115, 5.424], [5.003, 0.852, 5.188], [4.645, 2.057, 11.727], [1.597, 5.429, 10.487], [0.218, 3.897, 7.444], [5.531, 1.556, 10.476], [9.644, 1.588, 11.41], [9.927, 5.966, 6.008], [1.153, 6.205, 8.007], [7.724, 8.507, 9.611], [7.592, 0.254, 5.198], [3.158, 7.519, 12.878], [3.555, 4.084, 7.952], [7.054, 1.398, 10.979], [1.225, 9.209, 12.311], [5.763, 5.972, 12.64], [5.071, 1.86, 13.295], [6.264, 4.364, 6.193], [5.652, 6.135, 11.041], [10.075, 9.763, 9.778], [2.746, 4.779, 12.999], [4.898, 4.13, 8.866], [8.028, 1.775, 14.962], [6.743, 2.852, 5.744], [3.355, 4.049, 6.326], [0.62, 3.694, 12.108], [0.94, 9.397, 7.577], [4.732, 4.597, 5.638], [8.635, 9.6, 5.726], [1.482, 7.935, 9.766], [4.66, 9.279, 21.831], [3.466, 2.486, 17.85], [8.585, 1.961, 17.782], [8.799, 3.994, 19.974], [7.458, 8.018, 13.468], [7.429, 0.533, 23.59], [2.131, 9.278, 21.625], [0.889, 2.28, 23.213], [7.429, 7.535, 23.602], [4.379, 7.916, 15.42], [7.429, 4.028, 23.597], [4.986, 4.034, 23.639], [2.21, 2.49, 19.434], [4.986, 7.528, 23.642], [4.665, 2.282, 21.826], [6.598, 7.337, 18.0], [6.042, 10.177, 16.112], [8.284, 9.736, 13.825], [3.355, 4.05, 20.058], [10.209, -0.123, 16.331], [6.134, 2.28, 23.219], [9.908, 9.279, 21.834], [4.644, 4.013, 17.31], [7.918, 7.241, 15.141], [7.475, 2.395, 19.434], [4.987, 0.532, 23.642], [7.38, 5.788, 21.642], [6.133, 9.279, 23.223], [0.92, 9.624, 18.716], [3.444, 7.425, 20.065], [4.628, 9.921, 14.867], [0.884, 5.78, 23.215], [7.496, 6.065, 16.638], [2.677, 9.17, 19.472], [3.256, 0.609, 19.786], [3.546, 7.53, 22.11], [6.129, 5.781, 23.223], [1.092, 4.256, 18.818], [8.565, 7.607, 11.93], [8.793, 7.532, 22.124], [0.613, 3.245, 15.542], [7.379, 9.281, 21.638], [4.587, 7.441, 17.398], [4.663, 5.782, 21.823], [10.241, 4.034, 23.644], [8.218, 9.538, 17.859], [2.182, 7.533, 23.589], [6.354, 0.662, 19.221], [9.909, 5.783, 21.83], [2.319, 5.753, 19.495], [9.855, 0.301, 18.423], [3.626, 4.216, 15.457], [3.549, 4.031, 22.107], [2.653, 8.097, 17.668], [3.724, 5.702, 17.99], [2.136, 2.282, 21.625], [8.453, 7.607, 19.974], [2.182, 4.027, 23.582], [6.999, 9.112, 19.336], [3.551, 0.53, 22.108], [8.797, 4.032, 22.122], [10.242, 0.531, 23.642], [9.912, 2.284, 21.83], [0.888, 9.278, 23.214], [8.76, 0.533, 20.056], [8.799, 0.531, 22.119], [2.182, 0.528, 23.578], [4.886, 9.133, 18.628], [9.454, 5.95, 19.547], [2.133, 5.786, 21.629], [10.24, 7.528, 23.646], [7.384, 2.286, 21.636], [4.314, 5.885, 14.34], [4.787, 0.738, 17.796], [3.29, -0.114, 16.239], [8.578, 0.631, 9.617], [8.162, 10.37, 15.94], [6.158, 3.627, 18.597], [3.77, 1.468, 14.15], [1.46, 9.282, 16.449], [9.156, 5.55, 17.624], [5.978, 0.54, 13.431], [5.538, 5.721, 16.22], [6.101, 3.061, 13.787], [2.243, 3.076, 14.42], [5.732, 2.425, 16.302], [7.126, 6.118, 10.341], [0.661, 6.84, 19.505], [5.518, 8.597, 13.19], [8.045, 1.158, 12.948], [10.141, 3.469, 17.315], [0.645, 1.818, 18.428]]}, "notes_on_the_results": {"known_limit": "Where our DFT code holds a lanthanide's 4f shell in the core, it uses pslibrary's PAW files with an added f projector. That projector was set by agreement with VASP, so a repeat in VASP isn't wholly independent. "}, "run_times": ["melt and quench of 2 cells with the learned potential PET-MAD, 64 runs (164 atoms): 2,062 to 6,628 s each on 4 vCPUs (AMD EPYC, Intel Xeon).", "r²SCAN relaxation in our DFT code, 128 runs (164 atoms): 166 to 1,168 s each on 16 vCPUs (AMD EPYC, Intel Xeon).", "HSE06 single point in our DFT code, 4 runs (164 atoms): 522 to 1,091 s each on 16 vCPUs (AMD EPYC, Intel Xeon)."]}